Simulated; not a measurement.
{"formula": "Sc6MgIn", "space_group": "P4/mmm", "property": "magnetic moments under pressure", "method": {"name": "r²SCAN, from cells of slightly less and more volume with the shape and atoms relaxed, at 0 K", "program": "dft", "known_error": "In our tests of r²SCAN on three strongly magnetic metals, the net moment's fall with pressure was within 12% of the measured one in two of them, but three times too small in YFe₂, and in 29 crystals whose d ln m/d ln V was 1 or more, another meta-GGA found no magnetic order in half, and typically differed by a factor of two in the rest."}, "notes": ["The remaining notes are on the crystal's structure and ground state.", "r²SCAN can give a metal moments that are too large, or that the real one lacks, and can choose the wrong order."], "caution": "The crystal's structure or ground state is in some doubt; see the notes after the results.", "values": {"log_moment_slope_with_log_volume": 0.47, "hydrostatic_bulk_modulus_GPa": 58.2}, "structure": {"cell": {"a": 4.545, "c": 9.205}, "sites": [["Sc", "1a", 0, 0, 0], ["Sc", "1b", 0, 0, 0.5], ["Sc", "4i", 0, 0.5, 0.2554], ["Mg", "1c", 0.5, 0.5, 0], ["In", "1d", 0.5, 0.5, 0.5]], "relaxed_in": "r²SCAN", "starting_structure": "a calculated one from the Alexandria database"}, "ground_state": {"method": "r²SCAN", "program": "dft", "energy_above_hull_meV_per_atom": 40, "magnetic_order": "ferromagnetic", "kind_of_order_is_decided_in_this_method": false}, "notes_on_the_results": {"notes": ["With 2% less and more volume (steps of 0.02 in ln V), and the shape and atoms relaxed, in the same magnetic order, the pressure changes by +1.21 and −1.12 GPa, which is a bulk modulus of 58.2 GPa. Each 1% of volume changes a by 0.34% and c by 0.33%.", "The integral of the spin density's size, which is 0.50 μB per atom, changes by −0.93% when squeezed and by +0.94% when stretched, so d ln m/d ln V is 0.47. The net moment changes by −0.028 and +0.028 μB per formula unit.", "The remaining notes are on the crystal's structure and ground state.", "The magnetic order is undecided, since the lowest states are too close to rank with confidence."]}, "run_times": {"this_property": ["r²SCAN relaxation in a fixed cell, 7 runs (8 atoms, 486 k-points, spin-polarised): from 11 s (1 step) to 26 s (3 steps) on 16 vCPUs (AMD EPYC), summing to 2.1 min."]}}